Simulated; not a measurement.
{"series": "Capture at the levels of As_N–Mn_Ga in wurtzite GaN", "what_changes": "the charge", "about": "These values are gathered from the members' own records, and the series may have further members that aren't given here. A pair of members is compared in the methods that have both. The methods disagree on it if two put it in opposite orders, each by more than any stated margin, and it's otherwise too close to tell if one is within that margin. Signs are counted likewise. A percentage is null where the mean size is within the margin. Agreement between methods doesn't show that they're right.", "quantities": [{"quantity": "the level above the valence band, in eV", "methods_and_checks": ["DFT, in supercells of 120 to 224 sites, with the screened hybrid HSE06, r²SCAN with 1/ε∞ of exact exchange (DD-r²SCAN), the middle-range hybrid HISS and plain r²SCAN. Each has its own band edges and its own curves, along the line between the two charges' minima. A small v is a vacancy. HSE06's levels passed their lab check, missing 55 measured ones, mostly in Si, Ge and GaN, by 0.13 eV on average (10% of the gap), while HISS's and r²SCAN's failed it. HSE06's differences within a host missed by 0.14 eV, nearly their own mean size, its only three in oxides were about 0.4 eV too shallow, and no gate oxide or silicon nitride was checked."], "members": [{"member": "(+2/+1)", "HSE06": 0.46, "DD-r²SCAN": 0.58, "HISS": 0.46, "r²SCAN": 0.39}, {"member": "(+1/0)", "HSE06": 1.11, "DD-r²SCAN": 1.26, "HISS": 1.15}, {"member": "(0/-1)", "HSE06": 2.49, "DD-r²SCAN": 2.66, "HISS": 2.66, "r²SCAN": 2.22}]}, {"quantity": "the mean of the two charges' relaxation energies, in eV", "methods_and_checks": ["DFT, in supercells of 120 to 224 sites, with the screened hybrid HSE06, r²SCAN with 1/ε∞ of exact exchange (DD-r²SCAN), the middle-range hybrid HISS and plain r²SCAN. Each has its own band edges and its own curves, along the line between the two charges' minima. A small v is a vacancy. These missed their lab check: 20 in HSE06, mostly in GaN, were too large by 0.17 eV on average (53% of their mean), as an offset and not a factor, though changes within a host were good to 28%."], "members": [{"member": "(+2/+1)", "HSE06": 0.62, "DD-r²SCAN": 0.59, "HISS": 0.65, "r²SCAN": 0.55}, {"member": "(+1/0)", "HSE06": 0.61, "DD-r²SCAN": 0.61, "HISS": 0.65, "r²SCAN": 0.56}, {"member": "(0/-1)", "HSE06": 0.49, "DD-r²SCAN": 0.49, "HISS": 0.52, "r²SCAN": 0.45}], "agreement": {"margin": 0.03, "all methods": {"on_each_member's_sign": {"agree": 3, "disagree": 0}, "on_each_pair's_order": {"disagree": 0}}, "DD-r²SCAN against HSE06": {"on_each_member's_sign": {"agree": 3, "disagree": 0}, "on_each_pair's_order": {"disagree": 0}, "mean_difference": -0.01, "mean_absolute_difference_as_percent_of_the_mean_size": 1.7, "mean_absolute_difference_in_changes_between_members_as_percent_of_their_mean_size": 23.1}, "HISS against HSE06": {"on_each_member's_sign": {"agree": 3, "disagree": 0}, "on_each_pair's_order": {"disagree": 0}, "mean_difference": 0.0333, "mean_absolute_difference_as_percent_of_the_mean_size": 5.8, "mean_absolute_difference_in_changes_between_members_as_percent_of_their_mean_size": 7.7}, "r²SCAN against HSE06": {"on_each_member's_sign": {"agree": 3, "disagree": 0}, "on_each_pair's_order": {"disagree": 0}, "mean_difference": -0.0533, "mean_absolute_difference_as_percent_of_the_mean_size": 9.3, "mean_absolute_difference_in_changes_between_members_as_percent_of_their_mean_size": 23.1}}}, {"quantity": "the classical barrier to capturing an electron, in eV, where the level is in the gap and the curves give one under 2.5", "methods_and_checks": ["DFT, in supercells of 120 to 224 sites, with the screened hybrid HSE06, r²SCAN with 1/ε∞ of exact exchange (DD-r²SCAN), the middle-range hybrid HISS and plain r²SCAN. Each has its own band edges and its own curves, along the line between the two charges' minima. A small v is a vacancy. These missed their lab check: half of 16 in HSE06 were 0.12 to 2.3 eV where the measured activation energy is under 0.09, so a high one doesn't show that the real capture is slow."], "members": [{"member": "(+2/+1)", "note": "HSE06's, DD-r²SCAN's and r²SCAN's rest on an extended curve."}, {"member": "(+1/0)", "note": "HSE06's, DD-r²SCAN's, HISS's and r²SCAN's rest on an extended curve."}, {"member": "(0/-1)", "HSE06": 0.03, "r²SCAN": 0.05}]}, {"quantity": "the classical barrier to capturing a hole, in eV, where the level is in the gap and the curves give one under 2.5", "methods_and_checks": ["DFT, in supercells of 120 to 224 sites, with the screened hybrid HSE06, r²SCAN with 1/ε∞ of exact exchange (DD-r²SCAN), the middle-range hybrid HISS and plain r²SCAN. Each has its own band edges and its own curves, along the line between the two charges' minima. A small v is a vacancy. These missed their lab check: half of 16 in HSE06 were 0.12 to 2.3 eV where the measured activation energy is under 0.09, so a high one doesn't show that the real capture is slow."], "members": [{"member": "(+2/+1)", "HSE06": 0.0, "DD-r²SCAN": 0.01, "HISS": 0.0, "r²SCAN": 0.01}, {"member": "(+1/0)", "note": "HSE06's, DD-r²SCAN's, HISS's and r²SCAN's rest on an extended curve."}, {"member": "(0/-1)"}]}]}